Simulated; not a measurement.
{"formula": "La4Bi2S9", "space_group": "Pnma", "property": "point defect", "of": {"defect": "Mg on La's site", "site": ["La", "4c", 0.3206, 0.25, 0.2674]}, "method": {"name": "HSE06 supercell at one k-point, with the atoms held where r²SCAN+rVV10 left them after a search in PBEsol, and corrected for its size", "program": "VASP 6.6.1, with our DFT code for the band gap and the permittivities, and pydefect 0.10.1 for the correction"}, "notes": ["This Mg has no valence electron left to give once the defect's charge is −1, so at +1 the further holes are on the host's atoms. Only the nearest neighbours are listed, so longer bonds may be left out."], "caution": "Some of these results are doubtful; see the notes after them.", "structure": {"cell": {"a": 28.467, "b": 4.025, "c": 12.907}, "sites": [["La", "4c", 0.0509, 0.25, 0.2444], ["La", "4c", 0.1866, 0.25, 0.1124], ["La", "4c", 0.3075, 0.25, 0.9319], ["La", "4c", 0.3206, 0.25, 0.2674], ["Bi", "4c", 0.0606, 0.25, 0.5742], ["Bi", "4c", 0.4344, 0.25, 0.4445], ["S", "4c", 0.1341, 0.25, 0.9013], ["S", "4c", 0.1453, 0.25, 0.322], ["S", "4c", 0.1574, 0.25, 0.598], ["S", "4c", 0.2558, 0.25, 0.7358], ["S", "4c", 0.2687, 0.25, 0.469], ["S", "4c", 0.3881, 0.25, 0.6286], ["S", "4c", 0.4396, 0.25, 0.2115], ["S", "4c", 0.4602, 0.25, 0.9049], ["S", "4c", 0.4987, 0.25, 0.6119]], "relaxed_in": "r²SCAN+rVV10", "starting_structure": "a calculated one from the Materials Project"}, "values": {"host_band_gap_eV": 1.71, "stable_charges": [1, -1], "transition_levels": [{"charges": "+1/-1", "above_valence_band_eV": 0.46, "below_conduction_band_eV": 1.25}]}, "ground_state": {"method": "r²SCAN+rVV10", "program": "our DFT code", "energy_above_hull_meV_per_atom": 13, "magnetic_order": "none"}, "notes_on_the_results": {"notes": ["Charges from +1 to −1 were calculated, in a supercell of 180 atoms whose images lie 12.1 Å apart. There, at one mean-value k-point, away from Γ, VASP relaxed eleven defect structures with PBEsol, and then, with r²SCAN+rVV10, the best at each charge that the defect held. A relaxation stops, often at its first step in the second functional, once it is predicted to gain under 4 meV more in the first or 8 meV in the second, and that gain is counted. One that runs out of steps may have up to 50 meV left. The size correction (after Kumagai and Oba) uses a static permittivity of 23 to 30 by axis. Of three sites it is on the one that is lowest at a charge of −1, by 0.04 and 0.45 eV in PBEsol. Its other charges were started only there, and on another site its levels may differ. Of the four sites that La has, only three were calculated.", "VASP then ran HSE06 on three of the defect's structures and on the perfect cell, with the atoms held. Those are the states that were stable in r²SCAN or might become so, and the hybrid hasn't tested any other charge. The valence-band top is the perfect cell's highest level, moved by r²SCAN's step from its k-point to the true top, and the gap of 1.7 eV is HSE06's by our DFT code. These values leave out spin–orbit coupling, which narrows the ground state's gap by 0.03 eV.", "As the Fermi level rises through the gap, the defect's charge goes from +1 to −1. (+1/−1) lies 0.46 eV above the valence-band top and 1.25 eV below the conduction-band bottom. It takes more than one electron at once (negative U), and there the charge 0 lies 0.42 eV higher.", "Counting from the valence-band top, the study from r²SCAN+rVV10's energies, in the same gap, has (+1/−1) at 0.36 eV.", "At a charge of −1, it has 5 S at 2.43 to 2.89 Å, where La had 8 S at 2.95 to 3.46 Å (of which 3 S are now 3.75 to 4.39 Å away), and lies 0.8 Å off the site. At a charge of +1, it has 6 S at 2.50 to 3.66 Å, where La had 8 S at 2.95 to 3.46 Å (of which 2 S are now 3.46 to 3.49 Å away), and lies 0.7 Å off the site, and one S atom has moved 1.3 Å towards the defect's site, and two S have formed a bond of 2.12 Å.", "Much of the conduction-band bottom lies on La, whose 4f levels r²SCAN+rVV10 misplaces, so the defect's levels are less sure than usual. Not every starting structure settled in the search for a distortion that traps a hole at a charge of −1, so a lower state at a charge of 0 may have been missed.", "The remaining notes are on the crystal's structure and ground state.", "Spin–orbit coupling narrows the gap in r²SCAN+rVV10 little, if at all. In our tests on such compounds of Pb, Bi or Po, that gap was typically 20 to 30% narrower than HSE06's, which may itself be too wide."], "on_the_method": {"known_error": "Only two deep acceptors' levels were checked, which were 0.06 and 0.13 eV deeper than measured."}}, "run_times": {"this_property": ["Our DFT code, r²SCAN single point, 2 runs (60 atoms): 23 s (10 k-points) and 47 s (28 k-points) on 16 vCPUs (AMD EPYC).", "Our DFT code, r²SCAN single point with band energies, 2 runs (60 atoms, 10 k-points): 35 s (bands at 9 k-points) and 99 s (bands at 40 k-points) on 16 vCPUs (AMD EPYC).", "Our DFT code, HSE06 single point (60 atoms, 6 k-points): 12 min on 32 vCPUs (AMD EPYC).", "Our DFT code, r²SCAN single point with band energies (60 atoms, 21 k-points, bands at 4 k-points): 21 s on 16 vCPUs (AMD EPYC).", "Our DFT code, r²SCAN DFPT Γ-point phonons, permittivity and Born charges with their ground state (60 atoms, 16 k-points, further k-points of its own for the field's response): 15 min on 16 vCPUs (AMD EPYC).", "pydefect, finite-size charge corrections, 20 runs: 3 to 13 s each on 4 vCPUs, summing to 1.7 min.", "Its runs, timed or not, include those on the perfect crystal, and the semilocal search for the defect's structures."]}}